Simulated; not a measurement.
{"formula": "GdRu2Ge2", "space_group": "I4/mmm", "property": "phonon-limited electrical resistivity", "method": {"name": "Harmonic phonons and their coupling to each spin's electrons by linear response in PBEsol, without spin–orbit coupling, and then the Boltzmann equation with the spins held in the ground state's order, whose result our own script scales to the converged plasma energies", "program": "dft", "known_error": "It leaves out magnons and disorder of the spins, and in our tests it gave 0.24 to 0.79 times the measured resistivities of seven magnets that are ordered at 300 K, and Fe's current a polarisation of 21%, against 77% measured in a film (arXiv:2412.20531), but no crystal in those tests has f electrons among its bands."}, "notes": ["The mesh of phonons stands for a supercell 12 Å wide.", "The resistivity that is given without an axis is the inverse of the conductivity's mean over directions, any mean free path is a mean too, and each plasma energy a root mean square.", "The current is shared between the spins by Ziman's formula, as if only phonons scattered, and no collision flipped a spin.", "Magnons and disorder of the spins are left out. They add to the resistivity and mix the two spins' currents, the more so the nearer the ordering temperature is, which isn't calculated here. PBEsol treats the f electrons of Gd as ordinary band electrons, which is wrong where they are nearly localised.", "A magnet's phonons are interpolated plainly, with no correction from the mesh for the Fermi surface, which can put λ a fifth or more off.", "These numbers are for spins that are held in order, which can itself make directions differ. If the real crystal orders only below 300 K, or not at all, then at 300 K its current isn't polarised, and any disordered moments may scatter more than the phonons do.", "It's in PBEsol since we don't run r²SCAN's linear response on magnets.", "The remaining notes are on the crystal's structure and ground state.", "r²SCAN can choose the wrong magnetic order in a metal."], "caution": "Some of these results are doubtful; see the notes after them.", "values": {"resistivity_300K_microohm_cm": 22, "resistivity_by_axis_300K_microohm_cm": {"a": 29, "c": 14}, "current_weighted_mean_free_path_300K_nm": 6.6, "currents_spin_polarisation_towards_the_majority_percent": 17, "largest_size_of_that_polarisation_along_any_direction_percent": 21, "carriers_by_spin": {"majority": {"plasma_energy_eV": 3.3, "states_at_fermi_level_per_eV_per_atom": 0.29, "electron_phonon_coupling_lambda": 0.32, "transport_electron_phonon_coupling": 0.36}, "minority": {"plasma_energy_eV": 2.6, "states_at_fermi_level_per_eV_per_atom": 0.31, "electron_phonon_coupling_lambda": 0.29, "transport_electron_phonon_coupling": 0.31}}}, "structure": {"cell": {"a": 4.251, "c": 9.854}, "sites": [["Gd", "2a", 0, 0, 0], ["Ru", "4d", 0, 0.5, 0.25], ["Ge", "4e", 0, 0, 0.3682]], "relaxed_in": "r²SCAN", "starting_structure": "a calculated one from the Open Quantum Materials Database"}, "ground_state": {"method": "r²SCAN", "program": "dft", "energy_above_hull_meV_per_atom": 0, "magnetic_order": "ferromagnetic", "kind_of_order_is_decided_in_this_method": false}, "notes_on_the_results": {"notes": ["The values aren't for the structure given, but for the one to which it relaxes again in PBEsol, where its volume is 2.0% smaller. The moments within its atoms' spheres are 2% below the ground state's, and its net moment is 7.07 μB per formula unit, against the ground state's 7.22.", "Any mean free path isn't scaled to the converged plasma energies, and its convergence wasn't checked. With an eighth of the points on the mesh for the Fermi surface, the resistivity differs by under 1%. For any spin that carries much of the current, the full mesh's density of states is within 3% of the converged one. The phonons' own mesh wasn't refined. At q = (0.5, 0, 0.5) in the reciprocal axes of the cell that is given, where a distortion would double the primitive cell, the phonons are merely interpolated, so an instability there could be missed.", "The remaining notes are on the crystal's structure and ground state.", "The magnetic order is undecided, since the lowest states are too close to rank with confidence."]}, "run_times": {"this_property": ["PBEsol single point, 2 runs (5 atoms, spin-polarised): 9 s (128 k-points) and 16 s (972 k-points) on 4 vCPUs (Intel Xeon).", "PBEsol relaxation (5 atoms, 432 k-points, spin-polarised, 6 steps): 18 s on 4 vCPUs (Intel Xeon).", "PBEsol DFPT electron–phonon coupling with its ground state and Boltzmann resistivity (5 atoms, 432 k-points, 16-point q-mesh, 8,192-point fine k- and q-mesh, spin-polarised): 15 min on 60 vCPUs (Intel Xeon).", "Together these used 15 vCPU-hours."]}}